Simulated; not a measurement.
{"formula": "Ca3N2", "space_group": "R-3c", "property": "point defect", "of": {"defect": "Tb on Ca's site"}, "method": {"name": "HSE06 supercell at one k-point, with the atoms held where r²SCAN left them after a search in PBEsol, and corrected for its size, with the 4f electrons of Tb held in the core, as many as Tb³⁺ has", "program": "VASP 6.6.1, with our DFT code for the band gap and the permittivities, and pydefect 0.10.1 for the correction", "known_error": "This sort of defect wasn't checked systematically, but donors' levels deeper than 0.1 eV were 0.3 eV from measured ones on average, and anion vacancies' 0.5 eV; any level at which the 4f shell of Tb gains or loses an electron is missing, and so is any charge that needs one."}, "notes": ["Charges from +1 to −1 were calculated, in a supercell of 60 atoms whose images lie 10.9 Å apart. There, at one mean-value k-point, away from Γ, VASP relaxed ten defect structures with PBEsol, and then, with r²SCAN, the best at each charge that the defect held. A relaxation stops, often at its first step in the second functional, once it is predicted to gain under 4 meV more in the first or 8 meV in the second, and that gain is counted. One that runs out of steps may have up to 50 meV left. The size correction (after Kumagai and Oba) uses a static permittivity of 13 to 20 by axis.", "Only the nearest neighbours are listed, so longer bonds may be left out.", "A shallow level's depth isn't the hybrid's own, since the model takes its mass and permittivity from the study in r²SCAN.", "The remaining notes are on the crystal's structure and ground state.", "A real form can lie above another if it is made at high pressure or temperature. DFT can also misrank two forms, as r²SCAN puts rutile above anatase, and hcp Co above bcc.", "The gap in r²SCAN is typically 20 to 30% too narrow, by our tests."], "caution": "Some of these results are doubtful; see the notes after them.", "structure": {"cell": {"a": 6.162, "c": 16.507}, "sites": [["Ca", "18e", 0.2991, 0, 0.25], ["N", "12c", 0, 0, 0.1461]], "relaxed_in": "r²SCAN", "starting_structure": "a calculated one from the Materials Project"}, "values": {"host_band_gap_eV": 1.72, "stable_charges": [1, 0], "further_charges_may_be_stable": true, "transition_levels": [{"charges": "+1/0", "above_valence_band_eV": 1.7, "below_conduction_band_eV": 0.02, "kind": "shallow donor"}]}, "ground_state": {"method": "r²SCAN", "program": "our DFT code", "energy_above_hull_meV_per_atom": 17, "magnetic_order": "none"}, "notes_on_the_results": {"notes": ["VASP then ran HSE06 on two of the defect's structures and on the perfect cell, with the atoms held. Those are the states that were stable in r²SCAN or might become so, and the hybrid hasn't tested any other charge. The valence-band top is the perfect cell's highest level, moved by r²SCAN's step from its k-point to the true top, and the gap of 1.7 eV is HSE06's by our DFT code.", "As the Fermi level rises through the gap, the defect's charge goes from +1 to 0. (+1/0) is shallow: no deeper state of its electron was found, and a hydrogen-like model with a calculated band mass of 0.3 free-electron masses binds it by roughly 0.018 eV. No negative state was found to be stable in the gap.", "Counting from the valence-band top, the study from r²SCAN's energies, in the same gap, has (+1/0) shallow, about 0.018 eV from the conduction-band bottom by a hydrogen-like model.", "At a charge of +1, it has 4 N at 2.30 to 2.36 Å, where Ca had 4 N at 2.40 to 2.52 Å.", "In HSE06 some of the charge is in a band at a charge of 0, so that state is left out.", "The 4f electrons of Tb are held in the core, so any band edge, level or trapping that they would bring is left out. At a charge of −1 the extra electrons spread widely from each of the search's usual starting structures that settled in PBEsol, whose conduction band lies too low. So four distorted starting structures were relaxed again at a k-point where that band lies 0.52 eV higher. None gave a settled structure with those electrons localised in the gap. A DX centre isn't ruled out.", "These further numbers aren't settled. A state at a charge of 0 isn't counted, since some of the charge is in a band. If it is counted, then by HSE06's own states, at +1 and 0, (+1/0) lies 0.38 eV inside the conduction band. The energy of so spread an electron depends on the cell. At its one k-point, the perfect crystal's lowest empty level lies 0.74 eV above the conduction-band bottom, and the electron gains up to 0.12 eV by exchange with itself.", "The remaining notes are on the crystal's structure and ground state.", "The crystal lies 17 meV per atom above another structure of this formula, one from the Materials Project in space group Ia-3."]}, "run_times": {"this_property": ["Our DFT code, r²SCAN single point (10 atoms, 4×4×4 k-mesh): 5 s on 4 vCPUs (Intel Xeon 6975P-C).", "Our DFT code, HSE06 single point with band energies (10 atoms, 108 k-points, bands at 1 k-point): 48 s on 16 vCPUs (Intel Xeon).", "Our DFT code, r²SCAN single point with band energies (10 atoms, 100 k-points, bands at 4 k-points): 6 s on 4 vCPUs (Intel Xeon).", "Our DFT code, r²SCAN DFPT Γ-point phonons, permittivity and Born charges with their ground state (10 atoms, 5×5×5 k-mesh, further k-points of its own for the field's response): 27 s on 16 vCPUs (AMD EPYC).", "pydefect, finite-size charge corrections, 10 runs: 2 to 4 s each on 4 vCPUs, summing to 25 s.", "Its runs, timed or not, include those on the perfect crystal, and the semilocal search for the defect's structures."]}}